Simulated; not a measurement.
{"formula": "LiBa2AgH6", "space_group": "Fm-3m", "property": "effective masses", "method": {"name": "r²SCAN without spin–orbit coupling or phonons, as the bare bands' conductivity masses, averaged over each edge's carriers at 300 K", "program": "The DFT code and BoltzTraP2 26.3.1", "known_error": "In our tests against HSE06 with spin–orbit coupling, r²SCAN's mean masses were 8% off for the electrons of 12 semiconductors and 13% off for the holes of nine, which were mostly too light."}, "notes": ["The distance to the next band is the least at one k-point, among the states within 0.1 eV of the edge.", "The remaining notes are on the crystal's structure and ground state.", "The gap in r²SCAN is typically 20 to 30% too narrow, by our tests."], "values": {"electron_mass_mₑ": 0.53, "electron_density_of_states_mass_mₑ": 1.2, "effective_density_of_conduction_states_at_300_K_per_cm3": 3.4e+19, "conduction_bottom_at": "X", "distance_to_the_next_conduction_band_eV": 0.03, "hole_mass_mₑ": 0.28, "hole_density_of_states_mass_mₑ": 0.59, "effective_density_of_valence_states_at_300_K_per_cm3": 1.1e+19, "valence_top_at": "X", "distance_to_the_next_valence_band_eV": 2.22}, "structure": {"cell": {"a": 8.138}, "sites": [["Li", "4a", 0, 0, 0], ["Ba", "8c", 0.25, 0.25, 0.25], ["Ag", "4b", 0.5, 0.5, 0.5], ["H", "24e", 0.2477, 0, 0]], "relaxed_in": "r²SCAN", "starting_structure": "a calculated one from the Alexandria database"}, "ground_state": {"method": "r²SCAN", "program": "dft", "energy_above_hull_meV_per_atom": 36, "magnetic_order": "none"}, "run_times": {"this_property": ["r²SCAN single point with band energies, 4 runs (10 atoms, 4×4×4 k-mesh): from 5 s (bands at 20 k-points) to 17 s (bands at 78 k-points) on 4 vCPUs (Intel Xeon), summing to 45 s.", "r²SCAN single point with band energies, 2 runs (10 atoms, 4×4×4 k-mesh, bands at 320 k-points): 7 to 8 s each on 16 vCPUs (Intel Xeon).", "BoltzTraP2, band interpolation and Boltzmann transport (10 atoms, 3 bands, 235 irreducible k-points): 11 s on 4 vCPUs (AMD EPYC).", "Together these used 7.7 vCPU-minutes."]}}